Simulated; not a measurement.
{"formula": "K2Mg3AcF12", "space_group": "R-3m", "property": "band gap", "method": {"name": "HSE06, without phonons or spin–orbit coupling", "program": "dft", "known_error": "We have no test on such magnets, and in our tests on 44 magnetic insulators of 3d metals HSE06 missed the measured gap by 0.7 eV on average."}, "notes": ["HSE06 with spin–orbit coupling isn't set up here for magnets.", "Spin–orbit coupling, which is left out, may change this gap.", "Coordinates of k are in the reciprocal axes of the conventional cell.", "The remaining notes are on the crystal's structure and ground state.", "r²SCAN can give a metal moments that are too large, or that the real one lacks, and can choose the wrong order."], "caution": "The crystal's structure or ground state is in some doubt; see the notes after the results.", "structure": {"cell": {"a": 7.389, "c": 16.455}, "sites": [["K", "6c", 0, 0, 0.3952], ["Mg", "9d", 0.5, 0, 0.5], ["Ac", "3a", 0, 0, 0], ["F", "18h", 0.124, 0.876, 0.139], ["F", "18h", 0.1434, 0.8566, 0.7141]], "relaxed_in": "r²SCAN", "starting_structure": "a calculated one from the Alexandria database"}, "values": {"band_gap_eV": 0.11, "gap_type": "direct", "valence_top_at": "zone-boundary point k = (0.5, 0, 0.5)", "conduction_bottom_at": "zone-boundary point k = (0.5, 0, 0.5)", "least_direct_gap_eV": 0.11, "band_gap_with_spin_orbit_eV": null, "sizes_of_the_largest_moments_within_atomic_spheres_μB": {"F": 0.16}}, "ground_state": {"method": "r²SCAN", "program": "dft", "energy_above_hull_meV_per_atom": 100, "band_gap_eV": 0.0, "band_gap_with_spin_orbit_eV": 0.0, "magnetic_order": "ferromagnetic", "kind_of_order_is_decided_in_this_method": false}, "notes_on_the_results": {"notes": ["Both edges belong to the minority spin.", "The remaining notes are on the crystal's structure and ground state.", "The magnetic order is undecided, since a rougher run with opposed spins, which are slight within the atomic spheres, ended near or below parallel spins and wasn't followed up.", "The ground state's Fermi level lies about 0.1 eV below a gap of about 7.7 eV, with 1 hole between them for every 18 atoms. The crystal's carriers and moments are those of holes in its anions' p bands. A functional without exact exchange spreads such holes too far, and so can a hybrid on the same symmetric structure. A real crystal would probably trap them, on single anions or in bonds between two, and not be a magnetic metal."]}, "run_times": {"this_property": ["HSE06 single point with band energies, 2 runs (18 atoms, 4×4×4 k-mesh, spin-polarised): 73 s (bands at 4 k-points) and 92 s (bands at 5 k-points) on 32 vCPUs (Intel Xeon)."]}}